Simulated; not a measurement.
{"formula": "LiLuF4", "space_group": "I4_1/a", "property": "infrared spectrum", "method": {"name": "r²SCAN, from the harmonic vibrations at Γ and the Born charges", "program": "dft", "known_error": "In our tests of r²SCAN on 200 measured infrared and Raman lines of 41 crystals, half of the frequencies were within 1.6% and nine in ten within 7%, soft ones worst, but no intensity was compared with a measurement."}, "notes": ["By symmetry, the optical modes are 3Ag + 5Bg + 5Eg, seen in Raman spectra alone; 4Au + 4Eu, seen in infrared spectra alone; and 3Bu, seen in neither.", "Only a few kinds of bond are examined in naming a mode's motion, so it may also stretch others.", "The lines are at their harmonic, transverse frequencies. Stability away from Γ wasn't calculated. Intensities are areas, averaged over directions and for a mole of the formula as it's written. A relative one has the largest as 100, and is null where symmetry forbids the line. Brackets give the direction of the field that is absorbed. Only the main shares of the kinetic energy are given.", "The remaining notes are on the crystal's structure and ground state.", "r²SCAN puts Lu's filled 4f levels above fluorine's 2p band, so a fluoride's gap can be too narrow in r²SCAN. In our tests two Lu fluorides' gaps lay 1.2 to 1.3 eV under those with Y in place of Lu, against 0.2 to 0.3 in HSE06.", "The gap of a halide in r²SCAN is typically 25 to 35% too narrow, by our tests."], "values": {"infrared_active_lines": 8, "strongest_line_cm-1": 459, "its_intensity_km_per_mol": 550, "total_intensity_km_per_mol": 1613, "highest_polar_longitudinal_frequency_cm-1": 585, "lines": [{"frequency_cm-1": 129, "symmetry": "Eg", "relative_intensity": null, "raman_active": true, "kinetic_energy": "Lu 84%"}, {"frequency_cm-1": 145, "symmetry": "Eu (⊥ c)", "relative_intensity": 29, "raman_active": false, "kinetic_energy": "F 90%"}, {"frequency_cm-1": 155, "symmetry": "Ag", "relative_intensity": null, "raman_active": true, "kinetic_energy": "F 100%"}, {"frequency_cm-1": 155, "symmetry": "Bg", "relative_intensity": null, "raman_active": true, "kinetic_energy": "Lu 71%, F 18%"}, {"frequency_cm-1": 184, "symmetry": "Eg", "relative_intensity": null, "raman_active": true, "kinetic_energy": "F 85%"}, {"frequency_cm-1": 200, "symmetry": "Au (∥ c)", "relative_intensity": 29, "raman_active": false, "kinetic_energy": "F 85%"}, {"frequency_cm-1": 218, "symmetry": "Bg", "relative_intensity": null, "raman_active": true, "kinetic_energy": "F 76%, Lu 21%"}, {"frequency_cm-1": 230, "symmetry": "Au (∥ c)", "relative_intensity": 11, "raman_active": false, "kinetic_energy": "F 51%, Li 28%, Lu 22%"}, {"frequency_cm-1": 246, "symmetry": "Bu", "relative_intensity": null, "raman_active": false, "kinetic_energy": "F 100%"}, {"frequency_cm-1": 269, "symmetry": "Ag", "relative_intensity": null, "raman_active": true, "kinetic_energy": "F 100%"}, {"frequency_cm-1": 279, "symmetry": "Eu (⊥ c)", "relative_intensity": 42, "raman_active": false, "kinetic_energy": "F 72%, Lu 19%"}, {"frequency_cm-1": 329, "symmetry": "Eu (⊥ c)", "relative_intensity": 24, "raman_active": false, "kinetic_energy": "F 95%"}, {"frequency_cm-1": 335, "symmetry": "Bg", "relative_intensity": null, "raman_active": true, "kinetic_energy": "F 60%, Li 34%"}, {"frequency_cm-1": 336, "symmetry": "Eg", "relative_intensity": null, "raman_active": true, "kinetic_energy": "F 96%"}, {"frequency_cm-1": 367, "symmetry": "Au (∥ c)", "relative_intensity": 58, "raman_active": false, "kinetic_energy": "Li 51%, F 48%", "motion": "stretches Li–F"}, {"frequency_cm-1": 367, "symmetry": "Bu", "relative_intensity": null, "raman_active": false, "kinetic_energy": "F 100%"}, {"frequency_cm-1": 377, "symmetry": "Eg", "relative_intensity": null, "raman_active": true, "kinetic_energy": "F 65%, Li 31%"}, {"frequency_cm-1": 383, "symmetry": "Au (∥ c)", "relative_intensity": 0, "raman_active": false, "kinetic_energy": "F 87%"}, {"frequency_cm-1": 387, "symmetry": "Bg", "relative_intensity": null, "raman_active": true, "kinetic_energy": "F 94%"}, {"frequency_cm-1": 443, "symmetry": "Bg", "relative_intensity": null, "raman_active": true, "kinetic_energy": "F 51%, Li 49%", "motion": "stretches Li–F"}, {"frequency_cm-1": 446, "symmetry": "Ag", "relative_intensity": null, "raman_active": true, "kinetic_energy": "F 100%"}, {"frequency_cm-1": 459, "symmetry": "Eu (⊥ c)", "relative_intensity": 100, "raman_active": false, "kinetic_energy": "Li 87%", "motion": "stretches Li–F"}, {"frequency_cm-1": 464, "symmetry": "Bu", "relative_intensity": null, "raman_active": false, "kinetic_energy": "F 100%"}, {"frequency_cm-1": 488, "symmetry": "Eg", "relative_intensity": null, "raman_active": true, "kinetic_energy": "Li 61%, F 39%", "motion": "stretches Li–F"}]}, "structure": {"origin_choice": 2, "cell": {"a": 5.11, "c": 10.511}, "sites": [["Li", "4a", 0, 0.25, 0.125], ["Lu", "4b", 0, 0.25, 0.625], ["F", "16f", 0.1665, 0.033, 0.7942]], "relaxed_in": "r²SCAN", "starting_structure": "a calculated one from the Materials Project"}, "ground_state": {"method": "r²SCAN", "program": "dft", "energy_above_hull_meV_per_atom": 0, "magnetic_order": "none"}, "notes_on_the_results": {"notes": ["The Born charges, as means over directions and each element's atoms, are 1.10 for Li, 3.52 for Lu and −1.15 for F. A line's dipole needn't follow from the mean Born charges, since their principal values run from −1.58 to −0.74 for F.", "The remaining notes are on the crystal's structure and ground state.", "The crystal's relaxation began in space group C2/c with 12 atoms in the primitive cell, and ended within 0.03 Å of the higher symmetry of space group I4_1/a."]}, "run_times": {"this_property": ["r²SCAN DFPT Γ-point phonons, permittivity and Born charges with their ground state (12 atoms, 75 k-points, further k-points of its own for the field's response): 16 s on 16 vCPUs (AMD EPYC)."]}}